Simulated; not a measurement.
{"formula": "CuAuIn2Se4", "space_group": "I-42m", "property": "electric field gradients and quadrupole couplings", "method": {"name": "r²SCAN+rVV10", "program": "dft", "known_error": "These runs use's own PAW data, which differ from the ground state's."}, "notes": ["The gradients are for atoms at rest. Vzz is the tensor's principal value of largest size. A coupling is the size of eQVzz/h, for the isotope's tabulated quadrupole moment Q (Stone, IAEA, INDC(NDS)-0833, 2021).", "Spin–orbit coupling is left out, which can move the gradients at and beside Au and In. In our tests it moved some heavy elements' by next to nothing, and Bi's in Bi₂Se₃ by over half.", "The remaining notes are on the crystal's structure and ground state.", "r²SCAN+rVV10 puts Cu's and Ag's filled d levels too high, so such a compound's gap is typically 0.6 to 1.1 eV too narrow, and can close."], "caution": "Some of these results are doubtful; see the notes after them.", "structure": {"cell": {"a": 5.918, "c": 11.695}, "sites": [["Cu", "2a", 0, 0, 0], ["Au", "2b", 0, 0, 0.5], ["In", "4d", 0, 0.5, 0.25], ["Se", "8i", 0.2353, 0.2353, 0.1159]], "relaxed_in": "r²SCAN+rVV10", "starting_structure": "a calculated one from the Alexandria database"}, "values": {"sites": {"Cu": {"Vzz_1e21_V_per_m2": -1.29, "asymmetry": 0.0, "isotope": "63Cu", "quadrupole_coupling_size_MHz": 6.84, "highest_NQR_line_MHz": 3.42}, "Au": {"Vzz_1e21_V_per_m2": 1.29, "asymmetry": 0.0, "Vzz_axis": "along c", "isotope": "197Au", "quadrupole_coupling_size_MHz": 17.1, "highest_NQR_line_MHz": 8.54}, "In": {"Vzz_1e21_V_per_m2": 1.17, "asymmetry": 0.0, "isotope": "115In", "quadrupole_coupling_size_MHz": 21.9, "highest_NQR_line_MHz": 3.66}, "Se": {"Vzz_1e21_V_per_m2": -13.0, "asymmetry": 0.64}}}, "ground_state": {"method": "r²SCAN+rVV10", "program": "dft", "energy_above_hull_meV_per_atom": 55, "magnetic_order": "none"}, "notes_on_the_results": {"notes": ["By Löwdin's projections in the DFT code, Au's d orbitals hold 9.81 electrons, and dxy + dx²−y² − (dxz + dyz)/2 − dz² is −0.03, with z along the axis of Vzz. These counts move charge from anions to cations, so they compare only between sites with like neighbours, and to about 0.03 electron. A positive imbalance makes Vzz more positive, but uneven p orbitals, which aren't counted, often outweigh it.", "The gradient at Au is less sure than the known error says. Those of linear gold(I) were 11 to 38% too small, and those of square-planar gold(III) up to 1.9 mm/s off, most of all where the measured one is near zero.", "At Cu, In and Se, a coarser mesh of k-points may change the gradient by up to a quarter, or by 0.04 × 10²¹ V/m² where it is small."]}, "run_times": {"this_property": ["r²SCAN+rVV10 single point with electric field gradients (8 atoms, 2,025 k-points): 5.3 min on 4 vCPUs (Intel Xeon).", "r²SCAN+rVV10 single point with electric field gradients on a coarser k-mesh as a check (8 atoms, 972 k-points): 68 s on 4 vCPUs (Intel Xeon).", "r²SCAN+rVV10 single point (8 atoms, 432 k-points): 46 s on 4 vCPUs (AMD EPYC).", "Together these used 29 vCPU-minutes."]}}